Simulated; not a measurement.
{"defect": "a vacancy of O", "passivant": "F", "place": "6.1 Å into the amorphous La₂O₃ from interface 1, amorphous La₂O₃ under amorphous SiO₂", "stack": "amorphous La₂O₃ on amorphous SiO₂", "series": ["the passivants of one O vacancy (at O158, a vacancy of O) in a stack of amorphous La₂O₃ on amorphous SiO₂, by the passivant", "F at the O vacancy of amorphous La₂O₃ in a stack of amorphous La₂O₃ on amorphous SiO₂, by its depth at interface 1, amorphous La₂O₃ under amorphous SiO₂"], "model": "The clean cell has 195 atoms and is 11.0 × 11.0 Å in the plane. It repeats 13 Å of amorphous La₂O₃ and 13 Å of amorphous SiO₂, with no vacuum. The periodic stack has 13 Å of amorphous La₂O₃ and 13 Å of amorphous SiO₂, with two abrupt interfaces and no hydrogen. Both glasses were melted and quenched together, with walls to keep their cations from mixing, on the learned potential NEP89, and then annealed on the learned potential PET-MAD, while a restraint kept the layers from polarising along the normal. This one was chosen from 8 that r²SCAN relaxed, by their energies, gaps, built-in fields and odd coordinations. r²SCAN aged it by keeping whichever of 280 local disturbances lowered it, and relaxed its atoms and its period at a fixed area. It is one model of many possible local structures.", "method": "Plane-wave PAW DFT in our DFT code, with waves that fade out about a cutoff of 510 eV and end at 561, the one k-point (¼, ¼, ¼) and 0.01 eV of Gaussian smearing. The meta-GGA r²SCAN and the screened hybrid HSE06 each relaxed all the atoms, at a fixed lattice. The learned potential PET-MAD, which knows no charge, relaxed 40 starts of the bare defect and 44 with the passivant, and proposed their forms. Rough neutral single points, and then the relaxed states' orbitals, suggested which charges could be stable with the Fermi level between about -0.3 and 5.0 eV on HSE06's scale below. No charge past ±4 was tried, nor past ±2 in a cell that differs from the clean one only by an O atom or an added H. r²SCAN relaxed the likeliest forms, and any that were built by rule, with the charge +2, +1, 0, −1 or −2 when bare and +4, +3, +2, +1 or 0 with the passivant. In each charge that the bare defect or the passivated one held, it also relaxed any new form among the lowest two that another learned potential found from those forms and 32 or more distortions. For the bare and the passivated defect that search had two rounds, whose starts and forms are counted together, repeats included. The second had more and other distortions, and handed up to twice as many forms to r²SCAN. HSE06 relaxed the lowest of them, and further starts. Each charge's lowest state was then solved again with a free spin and a search for lower electronic states. A charge counts only if it stays at the defect, and its periodic images are removed by this study's own solution of Komsa and Pasquarello's model for layered dielectrics. The single points are only of the charges that HSE06 holds. So small a cell can't show a shallow level. A layer's band edges are calculated apart, in the same functional on a k-mesh, and lined up by the potential at its inner atoms. They are the bulk material's, and lack a thin layer's confinement, though a monolayer's are those of the lone sheet. A crystal's have r²SCAN's shift from spin–orbit coupling, which nothing else has, and a glass's lie in the tails of its bands. No energy has vibrations or temperature.", "known_errors": "Against 10 measured activation energies of H₂'s reaction with dangling bonds and of the H's loss, with zero-point terms, HSE06 was 0.35 eV off on average (16% of their size). That missed our marks, but beat predicting no change between like cases. The others' mean misses were: HISS 0.36 eV (17%), r²SCAN 0.39 eV (18%). At the Si and Ge of a channel, its barriers counted from H₂ in the gas were on average 0.33 eV too low (21%), and its energies to free an H atom 0.48 eV too high (18%). Some of the measured barriers count from H₂ dissolved in the oxide, which could move that first error by 0.1 eV (6%) either way. Those are all in Si, SiGe, SiC or SiO₂, and no other material's, passivant's or step's energy was checked. r²SCAN's anharmonic X–H stretches were on average 2.6% from 12 measured ones, some of them on free surfaces. That failed our check, as it did no better between like cases than predicting no change. Against 10 measured levels of dangling bonds at Si and SiC under SiO₂, HSE06 was 0.58 eV off on average (28% of the gap). That failed our check, as it did no better between like cases than predicting no change. On Si its +1/0 levels were on average 0.31 eV too low (28%), and its 0/−1 levels 0.13 eV too high (12%). On SiC those of a C adatom over a second-layer C, which may not be the measured centre, were 2.01 eV too high (62%). Against 46 measured levels of main-group defects in bulk crystals, placed in the middle of such stacks' channels, HSE06 gave a value for 43, and was 0.13 eV off on average (7% of the gap). That missed our marks, but beat predicting no change between like cases. Against 24 measured levels of transition metals placed likewise, HSE06 was 0.18 eV off on average (13% of the gap). That passed our check. Against 9 measured levels in insulators, which are less surely assigned, HSE06 gave a value for 7, and was 0.54 eV off on average (8% of the insulator's calculated gap), mostly too low. That missed our marks, but beat predicting no change between like cases. Against 36 measured valence offsets at insulators, HSE06 was 0.73 eV off on average (36% of their size), mostly too low. That missed our marks, but beat predicting no change between like cases. HSE06's isotropic hyperfine couplings were a median of 22% from 9 measured ones. That missed our marks, but beat predicting no change between like cases. A 4×4 k-mesh moved r²SCAN's formation energies of seven defects by up to 0.03 eV (about 1%) in a stack on Si that is 12 Å wide, and a Si vacancy's by 0.18 eV (about 5%) in one of 11 Å. The search for forms had one round unless the method says two, and it can miss a lower one, above all in a glass. After one round, a harder search put some charge over 0.1 eV lower in r²SCAN in 18 of 70 random defects, by 0.55 eV on average (19% of those formation energies) and up to 1.3. After two, a third round did so in 8 of 50 others, by 0.47 eV on average (23% of those formation energies) and up to 1.0. A state with fewer than two unpaired electrons had our DFT code's light search for lower electronic states, and its standard one lowered none of 180 such states. In 139 defects, VASP's r²SCAN levels on the same structures differed by 0.02 eV on average (0.8% of the first layer's HSE06 gap). In 73 cases drawn at random, a wider search from another seed found a passivated form over 0.1 eV lower in r²SCAN for 21, by up to 3.44 eV (74% of its binding energy). In 69 cases, VASP's r²SCAN binding energy on the same structures differed by 0.03 eV on average (0.5%).", "notes": ["The lone interstitial: In HSE06's charge −1 it brings the new bonds La1–F196, La7–F196, La12–F196, La15–F196, La17–O85, La20–O85, La28–O146, La31–O146 and La34–O62. Charge +1 is lower in part of the gap, with holes in a new bond between two of the stack's anions beside the F. In HSE06's charge −1 the stack has rebonded well beyond the defect, and an atom over 5 Å away has moved by over 1 Å. Its energy and levels include that rearrangement.", "Bare: In r²SCAN the search found a lower electronic state for charge 0, whose energy is given without a relaxation of its own.", "Bare: In r²SCAN charge +2 lies 0.28 eV lower, by its relaxation alone, once the defect has moved to a site nearby, which isn't counted here.", "Bare: In HSE06 these atoms have left their sites in the clean stack, by up to 1.6 Å: in charge 0 and −1, O134. The energies and levels of such a charge include that rearrangement.", "Bare: In HSE06's charge +1 the stack has rebonded well beyond the defect, and an atom over 5 Å away has moved by over 1 Å. Its energy and levels include that rearrangement.", "Bare: No vacancy was annealed. An ionic glass can close up around an ionised one, so charge +2 may reach lower forms, which would raise its levels. In two bulk cells of amorphous IGZO, anneals gained 0.5 to 0.9 eV, though much of that may have been the glass's own ageing.", "Bare: A level within about 1 eV of an edge of amorphous La₂O₃ may be that of a carrier which the glass traps by itself, beside the defect.", "With the passivant: In HSE06's charge +2 and +1 the stack has rebonded well beyond the defect, and an atom over 5 Å away has moved by over 1 Å. Its energy and levels include that rearrangement.", "The interstitial F that some binding energies count from isn't at the named place in every charge. In HSE06 its charge −1 lies 2.4 Å into the amorphous La₂O₃.", "Bare: In HSE06's charge +1 the atoms that have moved or rebonded reach nearly or right across the cell, so that form may need its own periodic images."], "conventions": "Edges, levels and orbitals count from each functional's own valence edge of amorphous La₂O₃, where that layer comes nearest to the bare defect, though a lone interstitial inside that layer counts from the edge at its own place. A built-in field makes that edge vary with depth, which moves any energy that changes the charge. A binding energy is what it takes to remove the passivant, and a reaction energy is negative where passivation gives energy off. An energy at an edge or at mid-gap has the Fermi level there in amorphous La₂O₃, and each defect in its lowest held charge. Atoms keep their numbers in the clean stack, added ones follow those, and z runs across the layers. Each near atom is at its periodic image nearest the defect, so a bond may cross the cell's edge. An IAO charge is an atom's charge in our DFT code's intrinsic atomic orbitals.", "band_edges_eV": {"HSE06": {"amorphous La₂O₃": {"valence": 0.0, "conduction": 4.72}, "amorphous SiO₂": {"valence": -2.16, "conduction": 5.31}}, "HISS": {"amorphous La₂O₃": {"valence": 0.0, "conduction": 5.35}, "amorphous SiO₂": {"valence": -2.44, "conduction": 6.1}}, "TASK": {"amorphous La₂O₃": {"valence": 0.0, "conduction": 4.85}, "amorphous SiO₂": {"valence": -2.22, "conduction": 6.28}}, "r²SCAN": {"amorphous La₂O₃": {"valence": 0.0, "conduction": 3.73}, "amorphous SiO₂": {"valence": -1.94, "conduction": 4.42}}}, "binding_energy_eV": {"against a free F atom": {"with both in charge +1": {"HSE06": 6.95, "HISS": 7.12, "r²SCAN": 7.18}, "at mid-gap": {"HSE06": 6.05, "HISS": 6.05, "r²SCAN": 6.47}, "at the conduction edge": {"HSE06": 5.39, "HISS": 5.31, "r²SCAN": 6.12}}, "against interstitial F, as found at one place 5.2 Å into the amorphous La₂O₃": {"at the conduction edge, with that as the fluoride ion": {"HSE06": -1.94, "r²SCAN": -1.26}}}, "reaction_energy_at_mid-gap_eV": {"exchanging atoms with F₂ molecules": {"HSE06": -5.27, "HISS": -5.41, "r²SCAN": -5.61}, "from HF, giving off 1/2 H₂": {"HSE06": -2.36, "HISS": -2.36, "r²SCAN": -2.8}}, "effect on the gap of amorphous La₂O₃": {"bare, it has a deep level in the gap; with the passivant, it has the charge +1 across the gap, as a fixed charge or an ionised donor, apart from carriers that the stack's own atoms trap beside it": ["HSE06", "HISS", "TASK", "r²SCAN"]}, "lowest_held_charges_as_the_Fermi_level_rises_through_that_gap": {"bare": {"HSE06": ["+2", "+1", "−1"], "HISS": ["+2", "+1", "0", "−1"], "TASK": ["+2", "+1", "−1"], "r²SCAN": ["+2", "+1", "−1"]}, "passivated": {"HSE06": ["+3 (with carriers in a trap beside the site)", "+1"], "HISS": ["+3 (with carriers in a trap beside the site)", "+1"], "TASK": ["+3 (with carriers in a trap beside the site)", "+1"], "r²SCAN": ["+3 (with carriers in a trap beside the site)", "+1"]}}, "charge_transition_levels_eV": {"bare": {"+2/+1": {"HSE06": 3.27, "HISS": 3.75, "TASK": 2.93, "r²SCAN": 2.58}, "+1/0": {"HSE06": 3.94, "HISS": 4.43, "TASK": 4.04, "r²SCAN": 3.21}, "+1/−1": {"HSE06": 3.94, "HISS": 4.45, "TASK": 3.76, "r²SCAN": 3.2}, "0/−1": {"HSE06": 3.94, "HISS": 4.46, "TASK": 3.48, "r²SCAN": 3.2}}, "passivated": {"+3/+2, which are never the lowest together in HSE06, with carriers in a trap beside the site": {"HSE06": 1.86, "HISS": 2.36, "TASK": 1.06, "r²SCAN": 0.97}, "+2/+1, which are never the lowest together in HSE06, with carriers in a trap beside the site": {"HSE06": 0.88, "HISS": 1.24, "TASK": 0.38, "r²SCAN": 0.33}}}, "agreement_of_the_functionals": {"spread_of_the_binding_energy_at_mid-gap": "0.42 eV, or 7% of HSE06's binding energy", "all_give_the_reaction_with_the_elements_one_sign": true}, "bare_at_mid-gap_in_HSE06": [{"charge": "+2", "net_spin_moment_mu_B": 0, "atoms": [{"atom": "La18", "bonds_angstrom": {"O134": 2.318, "O55": 2.395, "O195": 2.412, "O71": 2.526, "O58": 2.558, "O137": 2.792}, "iao_charge": 1.1, "iao_charge_in_the_clean_stack": 1.1}, {"atom": "La35", "bonds_angstrom": {"O79": 2.288, "O139": 2.294, "O87": 2.308, "O71": 2.454, "O47": 2.546}, "iao_charge": 1.07, "iao_charge_in_the_clean_stack": 1.09}, {"atom": "La20", "bonds_angstrom": {"O146": 2.301, "O88": 2.369, "O89": 2.374, "O126": 2.509, "O73": 2.955, "O178": 3.118}, "iao_charge": 1.24, "iao_charge_in_the_clean_stack": 1.21}, {"atom": "La31", "bonds_angstrom": {"O70": 2.288, "O142": 2.373, "O126": 2.383, "O85": 2.522, "O45": 2.537}, "iao_charge": 1.15, "iao_charge_in_the_clean_stack": 1.21}, {"atom": "La8", "bonds_angstrom": {"O132": 2.282, "O153": 2.327, "O178": 2.405, "O66": 2.42, "O81": 2.625, "O56": 2.924}, "iao_charge": 1.11, "iao_charge_in_the_clean_stack": 1.1}, {"atom": "O168", "bonds_angstrom": {"La12": 2.267, "La3": 2.424, "La11": 2.51}, "bond_angles_degrees": [93.4, 111.1, 129.8], "iao_charge": -0.74, "iao_charge_in_the_clean_stack": -0.77}, {"atom": "O195", "bonds_angstrom": {"La16": 2.327, "La18": 2.412, "La22": 2.535, "La3": 2.613}, "bond_angles_degrees": [89.4, 96.6, 102.7, 108.0, 121.1, 129.8], "iao_charge": -0.73, "iao_charge_in_the_clean_stack": -0.72}, {"atom": "La10", "bonds_angstrom": {"O56": 2.279, "O86": 2.36, "O75": 2.395, "O87": 2.417, "O178": 2.476, "O81": 2.751}, "iao_charge": 1.07, "iao_charge_in_the_clean_stack": 1.1}], "distances_across_the_defect_angstrom": {"La20–La31": 4.38, "La18–La35": 4.55, "La35–La31": 4.63, "La35–La20": 4.84, "La18–La20": 4.96, "La18–La31": 5.55}, "new_bonds_angstrom": {"La4–O88": 2.58, "La8–O81": 2.63, "La18–O55": 2.4, "La18–O137": 2.79, "La18–O195": 2.41, "La34–O62": 2.51}, "broken_bonds_angstrom": {"La8–O168": 3.49, "La8–O195": 3.95, "La10–O195": 4.23, "La18–O88": 4.4, "La27–O55": 3.35, "La34–O126": 3.49}, "largest_move_of_a_host_atom_angstrom": {"within 5 Å": 1.4, "beyond": 0.96}, "localised_orbitals": [{"eV": 3.92, "spin": "both", "filling": 0.0, "share_on_the_near_atoms": 0.84, "largest_shares": {"La35": 0.2, "La20": 0.19, "La31": 0.09, "O71": 0.08}}, {"eV": 4.99, "spin": "both", "filling": 0.0, "share_on_the_near_atoms": 0.44, "largest_shares": {"La35": 0.07, "La20": 0.06, "La31": 0.06, "La18": 0.05}}], "included_correction_for_periodic_images_eV": -0.13}], "passivated_in_HSE06": [{"charge": "+3", "net_spin_moment_mu_B": 0, "atoms": [{"atom": "F196", "bonds_angstrom": {"La20": 2.514, "La35": 2.531, "La18": 2.838}, "bond_angles_degrees": [106.1, 114.1, 126.8], "iao_charge": -0.55}, {"atom": "La6", "bonds_angstrom": {"O188": 2.347, "O76": 2.368, "O53": 2.421, "O154": 2.436, "O39": 2.532, "O176": 2.76, "O138": 3.124}, "iao_charge": 1.26, "iao_charge_in_the_clean_stack": 1.23}, {"atom": "O137", "bonds_angstrom": {"La29": 2.377, "La16": 2.422, "La22": 2.617, "La18": 2.78}, "bond_angles_degrees": [82.2, 82.4, 89.8, 92.7, 98.5, 162.8], "iao_charge": -0.77, "iao_charge_in_the_clean_stack": -0.79}, {"atom": "La8", "bonds_angstrom": {"O132": 2.292, "O153": 2.322, "O66": 2.439, "O178": 2.469, "O81": 2.488, "O56": 2.918}, "iao_charge": 1.1, "iao_charge_in_the_clean_stack": 1.1}, {"atom": "O168", "bonds_angstrom": {"La12": 2.319, "La3": 2.508, "La11": 2.559, "La19": 2.777}, "bond_angles_degrees": [90.8, 93.0, 102.2, 104.7, 118.5, 138.8], "iao_charge": -0.76, "iao_charge_in_the_clean_stack": -0.77}, {"atom": "O195", "bonds_angstrom": {"La3": 2.276, "La16": 2.44, "La18": 2.623, "La22": 2.633}, "bond_angles_degrees": [85.2, 96.1, 97.6, 101.1, 125.8, 135.0], "iao_charge": -0.71, "iao_charge_in_the_clean_stack": -0.72}, {"atom": "La10", "bonds_angstrom": {"O56": 2.26, "O87": 2.353, "O86": 2.376, "O75": 2.387, "O178": 2.671, "O81": 2.736}, "iao_charge_in_the_clean_stack": 1.1}, {"atom": "La18", "bonds_angstrom": {"O134": 2.377, "O55": 2.416, "O58": 2.52, "O71": 2.521, "O195": 2.623, "O137": 2.78, "F196": 2.838}, "iao_charge": 1.19, "iao_charge_in_the_clean_stack": 1.1}], "new_bonds_angstrom": {"La4–O88": 2.65, "La6–O176": 2.76, "La8–O81": 2.49, "La18–O55": 2.42, "La18–O137": 2.78, "La18–O195": 2.62, "La18–F196": 2.84, "La19–O168": 2.78, "La20–O73": 2.4, "La20–F196": 2.51, "La31–O89": 2.62, "La32–O86": 2.97, "La34–O62": 2.51, "La35–F196": 2.53, "O89–O126": 1.47}, "broken_bonds_angstrom": {"La6–O137": 3.54, "La8–O168": 3.43, "La8–O195": 3.86, "La10–O195": 4.31, "La18–O88": 4.09, "La27–O55": 3.43}, "largest_move_of_a_host_atom_angstrom": {"within 5 Å": 1.16, "beyond": 0.97}, "included_correction_for_periodic_images_eV": -0.28}, {"charge": "+2", "net_spin_moment_mu_B": 1, "atoms": [{"atom": "F196", "bonds_angstrom": {"La35": 2.505, "La20": 2.647, "La31": 2.686}, "bond_angles_degrees": [99.5, 110.8, 126.0], "iao_charge": -0.55}, {"atom": "O89", "bonds_angstrom": {"La34": 2.433, "La3": 2.448, "La31": 2.621, "La20": 2.801}, "bond_angles_degrees": [97.3, 99.3, 103.6, 110.1, 115.0, 129.6], "iao_charge": -0.6, "iao_charge_in_the_clean_stack": -0.66}, {"atom": "O126", "bonds_angstrom": {"La1": 2.456, "La31": 2.457, "La20": 2.558, "La34": 2.697}, "bond_angles_degrees": [96.7, 96.8, 98.4, 108.5, 109.6, 139.1], "iao_charge": -0.59, "iao_charge_in_the_clean_stack": -0.71}, {"atom": "La6", "bonds_angstrom": {"O76": 2.358, "O188": 2.367, "O154": 2.432, "O53": 2.433, "O39": 2.508, "O176": 2.764}, "iao_charge": 1.26, "iao_charge_in_the_clean_stack": 1.23}, {"atom": "O137", "bonds_angstrom": {"La29": 2.371, "La16": 2.448, "La22": 2.65, "La18": 2.8}, "bond_angles_degrees": [79.9, 82.8, 89.4, 91.0, 96.1, 161.9], "iao_charge": -0.78, "iao_charge_in_the_clean_stack": -0.79}, {"atom": "La8", "bonds_angstrom": {"O132": 2.294, "O153": 2.316, "O66": 2.429, "O178": 2.44, "O81": 2.542, "O56": 2.924}, "iao_charge": 1.1, "iao_charge_in_the_clean_stack": 1.1}, {"atom": "O168", "bonds_angstrom": {"La12": 2.342, "La3": 2.531, "La11": 2.595, "La19": 2.704}, "bond_angles_degrees": [91.3, 91.4, 101.6, 105.0, 119.1, 138.7], "iao_charge": -0.77, "iao_charge_in_the_clean_stack": -0.77}, {"atom": "O195", "bonds_angstrom": {"La3": 2.397, "La16": 2.431, "La18": 2.458, "La22": 2.65}, "bond_angles_degrees": [87.5, 96.5, 99.0, 99.1, 125.4, 133.2], "iao_charge": -0.73, "iao_charge_in_the_clean_stack": -0.72}], "new_bonds_angstrom": {"La4–O88": 2.77, "La6–O176": 2.76, "La8–O81": 2.54, "La18–O55": 2.37, "La18–O137": 2.8, "La18–O195": 2.46, "La19–O168": 2.7, "La20–O73": 2.64, "La20–F196": 2.65, "La31–O89": 2.62, "La31–F196": 2.69, "La32–O86": 3.11, "La34–O62": 2.64, "La35–F196": 2.5}, "broken_bonds_angstrom": {"La6–O137": 3.41, "La8–O168": 3.38, "La8–O195": 3.87, "La10–O195": 4.36, "La18–O88": 4.11, "La27–O55": 3.3, "La31–O85": 3.24}, "largest_move_of_a_host_atom_angstrom": {"within 5 Å": 1.3, "beyond": 1.03}, "hirshfeld_spins": {"O89": 0.48, "O126": 0.45}, "hyperfine_couplings_MHz": [{"atom": "O89", "isotope": "O-17", "isotropic": -76.1, "principal_values": [-240.2, 5.1, 6.8]}, {"atom": "O126", "isotope": "O-17", "isotropic": -75.9, "principal_values": [-227.2, -0.6, -0.1]}, {"atom": "La3", "isotope": "La-139", "isotropic": 108.5, "principal_values": [80.6, 80.8, 164.2]}, {"atom": "La1", "isotope": "La-139", "isotropic": 107.9, "principal_values": [92.6, 92.9, 138.2]}], "localised_orbitals": [{"eV": 2.54, "spin": "down", "filling": 0.0, "share_on_the_near_atoms": 0.9, "largest_shares": {"O89": 0.43, "O126": 0.4}}], "included_correction_for_periodic_images_eV": -0.18}, {"charge": "+1", "net_spin_moment_mu_B": 0, "atoms": [{"atom": "F196", "bonds_angstrom": {"La35": 2.488, "La20": 2.574, "La31": 2.71}, "bond_angles_degrees": [99.5, 115.5, 132.8], "iao_charge": -0.54}, {"atom": "La8", "bonds_angstrom": {"O132": 2.282, "O153": 2.325, "O178": 2.35, "O66": 2.446, "O81": 2.619, "O56": 2.976}, "iao_charge": 1.1, "iao_charge_in_the_clean_stack": 1.1}, {"atom": "O168", "bonds_angstrom": {"La12": 2.285, "La3": 2.423, "La11": 2.523, "La19": 3.111}, "bond_angles_degrees": [88.4, 93.4, 101.3, 106.1, 126.1, 133.3], "iao_charge": -0.75, "iao_charge_in_the_clean_stack": -0.77}, {"atom": "O195", "bonds_angstrom": {"La16": 2.351, "La18": 2.381, "La22": 2.571, "La3": 2.637}, "bond_angles_degrees": [92.3, 94.6, 104.2, 105.5, 122.6, 127.3], "iao_charge": -0.73, "iao_charge_in_the_clean_stack": -0.72}, {"atom": "La10", "bonds_angstrom": {"O56": 2.283, "O86": 2.366, "O87": 2.394, "O75": 2.411, "O178": 2.445, "O81": 2.742}, "iao_charge": 1.06, "iao_charge_in_the_clean_stack": 1.1}, {"atom": "La18", "bonds_angstrom": {"O134": 2.334, "O55": 2.366, "O195": 2.381, "O71": 2.533, "O58": 2.6, "O137": 3.02}, "iao_charge": 1.13, "iao_charge_in_the_clean_stack": 1.1}, {"atom": "O88", "bonds_angstrom": {"La12": 2.365, "La11": 2.373, "La20": 2.404, "La4": 2.604}, "bond_angles_degrees": [91.6, 95.4, 101.8, 114.7, 116.0, 130.9], "iao_charge": -0.7, "iao_charge_in_the_clean_stack": -0.7}, {"atom": "La20", "bonds_angstrom": {"O126": 2.353, "O89": 2.367, "O88": 2.404, "O146": 2.445, "F196": 2.574}, "iao_charge": 1.26, "iao_charge_in_the_clean_stack": 1.21}], "new_bonds_angstrom": {"La4–O88": 2.6, "La8–O81": 2.62, "La18–O55": 2.37, "La18–O137": 3.02, "La18–O195": 2.38, "La20–F196": 2.57, "La31–F196": 2.71, "La34–O62": 2.62, "La35–F196": 2.49}, "broken_bonds_angstrom": {"La8–O168": 3.4, "La8–O195": 4.01, "La10–O195": 4.38, "La18–O88": 4.22, "La20–O178": 3.35, "La27–O55": 3.47}, "largest_move_of_a_host_atom_angstrom": {"within 5 Å": 1.23, "beyond": 1.13}, "included_correction_for_periodic_images_eV": -0.05, "near_atoms_angstrom": {"F196": [0.0, 0.0, 0.0], "La35": [-1.04, -0.99, -2.03], "La20": [-0.07, 2.36, 1.03], "La31": [-0.22, -1.48, 2.26], "O126": [0.24, 0.86, 2.82], "O71": [1.29, -0.69, -2.93], "O89": [-2.25, 1.78, 1.74], "O47": [-3.31, -0.77, -0.85], "O134": [3.39, -0.17, 0.88], "La18": [3.22, 0.01, -1.44], "O85": [1.16, -3.31, 1.15], "O79": [-1.46, -3.14, -1.3], "O178": [-2.6, 2.49, -1.16], "O88": [2.23, 2.97, 1.41], "O142": [-2.17, -2.79, 1.97], "La3": [-3.91, 1.32, 0.22], "O87": [-2.45, 0.13, -3.54], "O58": [2.69, 2.18, -2.76], "La10": [-1.95, 2.48, -3.52], "La12": [4.02, 1.74, 2.35], "O146": [-0.17, 4.77, 1.39], "O55": [4.39, -2.05, -1.38], "La11": [3.44, 3.7, -0.49], "O75": [0.23, 2.48, -4.54], "La16": [-4.71, -0.64, -2.78], "O195": [5.28, 1.18, -1.7], "O81": [-1.46, 5.02, -2.63], "La8": [-3.65, 4.59, -1.27], "O137": [4.25, -0.06, -4.28], "O168": [5.37, 2.89, 0.91], "La4": [1.99, 5.4, 2.29], "O66": [-4.21, -4.16, -2.05], "O153": [-3.57, -5.32, 0.79], "O56": [-3.94, 3.49, -4.02], "O86": [-2.14, 2.23, -5.87], "La22": [4.87, 2.88, -3.58], "O132": [5.15, 4.5, -1.86], "La19": [5.46, -5.31, 2.26]}}], "higher_forms_with_the_passivant": {"charge +3": {"r²SCAN": [{"eV_higher": 0.23, "net_spin_moment_mu_B": 0, "new_bonds_angstrom": {"La6–O176": 2.85, "La8–O81": 3.0, "La18–F196": 2.53, "La20–F196": 2.81, "La31–O89": 2.7, "La31–F196": 2.8, "La35–F196": 2.59, "O89–O126": 1.49}, "broken_bonds_angstrom": {"La6–O137": 3.4, "La19–O177": 3.21}}]}, "charge +2": {"HSE06": [{"eV_higher": 0.08, "net_spin_moment_mu_B": 1, "new_bonds_angstrom": {"La6–O176": 2.85, "La8–O81": 2.51, "La18–O55": 2.73, "La18–O195": 2.47, "La18–F196": 3.02, "La19–O168": 2.51, "La20–O73": 2.75, "La20–F196": 2.64, "La31–O89": 2.91, "La31–F196": 2.7, "La32–O86": 2.97, "La34–O62": 2.57, "La35–F196": 2.5}, "broken_bonds_angstrom": {"La6–O137": 3.38, "La8–O168": 3.39, "La8–O195": 3.94, "La10–O195": 4.5, "La19–O177": 3.32, "La27–O55": 3.4}}], "r²SCAN": [{"eV_higher": 0.07, "net_spin_moment_mu_B": 1, "new_bonds_angstrom": {"La6–O176": 2.93, "La8–O81": 2.56, "La18–O55": 2.75, "La18–O195": 2.51, "La18–F196": 2.91, "La20–F196": 2.65, "La31–O89": 2.88, "La31–F196": 2.71, "La32–O86": 3.02, "La35–F196": 2.53}, "broken_bonds_angstrom": {"La6–O137": 3.2, "La8–O168": 3.32, "La8–O195": 3.9, "La19–O177": 3.2, "La27–O55": 3.36}}, {"eV_higher": 0.14, "net_spin_moment_mu_B": 1, "new_bonds_angstrom": {"La6–O176": 2.94, "La18–F196": 2.51, "La20–F196": 2.74, "La31–O89": 2.76, "La31–F196": 2.77, "La35–F196": 2.59}, "broken_bonds_angstrom": {"La6–O137": 3.21}}]}, "charge +1": {"r²SCAN": [{"eV_higher": 0.05, "net_spin_moment_mu_B": 0, "new_bonds_angstrom": {"La8–O81": 2.59, "La18–O55": 2.8, "La18–O195": 2.42, "La18–F196": 3.02, "La20–F196": 2.58, "La31–F196": 2.68, "La35–F196": 2.51}, "broken_bonds_angstrom": {"La8–O168": 3.39, "La8–O195": 4.01, "La19–O177": 3.17, "La27–O55": 3.43, "La34–O126": 3.22}}, {"eV_higher": 0.09, "net_spin_moment_mu_B": 0, "new_bonds_angstrom": {"La8–O81": 2.75, "La10–O195": 2.87, "La17–O89": 2.68, "La18–O55": 2.66, "La18–F196": 2.5, "La20–F196": 2.82, "La31–F196": 2.65, "La35–O178": 2.69, "La35–F196": 2.58}, "broken_bonds_angstrom": {"La8–O178": 3.68, "La24–O62": 3.33, "La27–O55": 3.64, "La33–O58": 3.42}}]}}, "charges_tried_and_not_held_with_the_passivant": {"HSE06": {"0": "an electron lay in the stack's own empty states, wholly or in part"}, "r²SCAN": {"+4": "a hole lay in the stack's own filled states, wholly or in part", "0": "an electron lay in the stack's own empty states, wholly or in part"}}, "run_times": ["r²SCAN relaxation in our DFT code, 35 runs (194 to 195 atoms): 93 to 1,621 s each on 16 vCPUs (AMD EPYC, Intel Xeon, Intel Xeon 6975P-C, Intel Xeon Platinum 8488C).", "search of the defect's forms with the learned potential PET-MAD, 6 runs (194 to 196 atoms): 101 to 308 s each on 16 vCPUs (AMD EPYC, Intel Xeon).", "r²SCAN single point with a search for lower states in our DFT code, 4 runs (194 to 195 atoms): 114 to 969 s each on 16 vCPUs (AMD EPYC, Intel Xeon).", "r²SCAN rough single points on the proposed forms in our DFT code, 15 runs (194 to 196 atoms): 60 to 190 s each on 16 vCPUs (AMD EPYC, AMD EPYC 9755, Intel Xeon, Intel Xeon 6975P-C).", "relaxations with a learned potential, and not DFT, 16 runs (194 to 196 atoms): 5 to 19 s each on one shared H100.", "r²SCAN relaxation in our DFT code, 57 runs (194 to 196 atoms): 8 to 54 s each on one H100.", "r²SCAN single point with a search for lower states in our DFT code, 9 runs (194 to 196 atoms): 12 to 31 s each on one H100.", "HSE06 relaxation in our DFT code, 8 runs (194 to 195 atoms): 438 to 2,560 s each on 16 vCPUs (AMD EPYC, Intel Xeon).", "HSE06 single point with a search for lower states in our DFT code (195 atoms): 28 s on one H200.", "HSE06 relaxation in our DFT code, 16 runs (194 to 196 atoms): 19 to 47 s each on one H100.", "HSE06 single point with a search for lower states in our DFT code, 10 runs (194 to 196 atoms): 29 to 66 s each on one H100.", "HISS single point with a search for lower states in our DFT code, 7 runs (194 to 195 atoms): 41 to 76 s each on one H100.", "HISS single point with a search for lower states in our DFT code (195 atoms): 43 s on one H200.", "TASK single point with a search for lower states in our DFT code, 7 runs (194 to 195 atoms): 11 to 39 s each on one H100.", "TASK single point with a search for lower states in our DFT code (195 atoms): 116 s on 16 vCPUs (AMD EPYC)."]}